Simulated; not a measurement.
{"formula": "Ba2ZrS4", "space_group": "I4/mmm", "property": "point defect", "of": {"defect": "S vacancy", "site": ["S", "4e", 0, 0, 0.1636]}, "method": {"name": "DD-RSH-CAM supercell at one k-point, with the atoms held where r²SCAN+rVV10 left them after a search in PBEsol, and corrected for its size", "program": "VASP 6.6.1, with our DFT code for the band gap and the permittivities, and pydefect 0.10.1 for the correction", "known_error": "Seven anion vacancies' levels were 0.2 eV from measured ones on average."}, "notes": ["Charges from +2 to 0 were calculated, in a supercell of 56 atoms whose images lie 9.9 Å apart. There, at one mean-value k-point, away from Γ, VASP relaxed seven defect structures with PBEsol, and then, with r²SCAN+rVV10, the best at each charge that the defect held. A relaxation stops, often at its first step in the second functional, once it is predicted to gain under 4 meV more in the first or 8 meV in the second, and that gain is counted. One that runs out of steps may have up to 50 meV left. The size correction (after Kumagai and Oba) uses a static permittivity of 17 to 47 by axis. Of two sites it is on the one that is lowest at a charge of +2, by 0.76 eV in PBEsol. Its other charges were started only there, and on another site its levels may differ.", "A shallow level's depth isn't the hybrid's own, since the model takes its mass and permittivity from the study in r²SCAN."], "caution": "Some of these results are doubtful; see the notes after them.", "structure": {"cell": {"a": 4.959, "c": 15.761}, "sites": [["Ba", "4e", 0, 0, 0.3582], ["Zr", "2a", 0, 0, 0], ["S", "4c", 0, 0.5, 0], ["S", "4e", 0, 0, 0.1636]], "relaxed_in": "r²SCAN+rVV10", "starting_structure": "a calculated one from the Materials Project"}, "values": {"host_band_gap_eV": 1.72, "stable_charges": [2, 1, 0], "further_charges_may_be_stable": true, "transition_levels": [{"charges": "+2/+1", "above_valence_band_eV": 1.71, "below_conduction_band_eV": 0.01, "kind": "shallow donor"}, {"charges": "+1/0", "above_valence_band_eV": 1.72, "below_conduction_band_eV": 0.0, "kind": "shallow donor"}]}, "ground_state": {"method": "r²SCAN+rVV10", "program": "our DFT code", "energy_above_hull_meV_per_atom": 0, "magnetic_order": "none"}, "notes_on_the_results": {"notes": ["The perfect crystal gains by a distortion that a defect or a carrier set off in another calculation, so it is probably unstable at 0 K, and these numbers are for the undistorted form.", "VASP then ran DD-RSH-CAM on two of the defect's structures and on the perfect cell, with the atoms held. Those are the states that were stable in r²SCAN or might become so, and the hybrid hasn't tested any other charge. The valence-band top is the perfect cell's highest level, moved by r²SCAN's step from its k-point to the true top, and the gap of 1.7 eV is DD-RSH-CAM's by our DFT code. DD-RSH-CAM's share of exact exchange falls from 100% at short range to 16% at long range, which is the inverse of the crystal's electronic permittivity, and is half way between at 0.4 Å. Where a band edge is made of d levels whose shell isn't full, DD-RSH-CAM's gap can be far too wide: by 1 to 3 eV in the monoxides from MnO to NiO (Liu et al., 2020, J. Phys.: Condens. Matter 32, 015502). In our tests it is 0.7 eV too wide in TiO₂, whose shell is empty, and in LiCoO₂, whose cobalt has no moment, it is 6.5 eV where HSE06 gives 4.2.", "As the Fermi level rises through the gap, the defect's charge goes from +2 to +1, then 0. (+2/+1) is shallow: no deeper state of its electron was found, and a hydrogen-like model with a calculated band mass of 0.29 free-electron masses binds it by roughly 0.014 eV. (+1/0) is shallow: no deeper state of its electron was found, and a hydrogen-like model with a calculated band mass of 0.29 free-electron masses binds it by under 0.01 eV. No negative state was found to be stable in the gap.", "Counting from the valence-band top, the study from r²SCAN+rVV10's energies, in HSE06's gap of 1.4 eV, has (+2/+1) shallow, about 0.014 eV from the conduction-band bottom by a hydrogen-like model; (+1/0) shallow, under 0.01 eV from the conduction-band bottom by a hydrogen-like model.", "At a charge of +2, its nearest Zr (at first 2.58 Å away) moves about 0.35 Å outwards, and its nearest Ba (at first 3.07 Å away) moves about 0.15 Å outwards.", "No run was made at a negative charge, since the search stops where PBEsol shows no level of the defect's own for more electrons, so such a state isn't ruled out.", "The remaining notes are on the crystal's structure and ground state.", "At its size, the gap in r²SCAN+rVV10 is typically 20 to 40% too narrow, by our tests, and can be under half the real one."]}, "run_times": {"this_property": ["Our DFT code, r²SCAN DFPT permittivity and Born charges with their ground state (7 atoms, 147 k-points, 1,176-point k-mesh for the density and further k-points of its own for the field's response): 36 s on 16 vCPUs (AMD EPYC).", "Our DFT code, RPA@r²SCAN dielectric matrix at one q-point with its ground state (7 atoms, 9 k-points, 809 empty bands, 150 eV screening cutoff): 16 s on 16 vCPUs (AMD EPYC).", "Our DFT code, DD-RSH-CAM single point (7 atoms, 72 k-points): 25 s on 16 vCPUs (AMD EPYC).", "Our DFT code, DD-RSH-CAM's screened stand-in single point with band energies (7 atoms, 72 k-points, bands at 1 k-point): 35 s on 16 vCPUs (AMD EPYC).", "Our DFT code, r²SCAN single point, 2 runs (7 atoms): 6 s (75 k-points) and 11 s (243 k-points) on 4 vCPUs (AMD EPYC).", "Our DFT code, r²SCAN single point with band energies, 3 runs (7 atoms, 147 k-points): from 7 s (bands at 4 k-points) to 12 s (bands at 66 k-points) on 4 vCPUs (AMD EPYC), summing to 28 s.", "Our DFT code, HSE06 single point with band energies (7 atoms, 72 k-points, bands at 1 k-point): 32 s on 16 vCPUs (AMD EPYC).", "Our DFT code, r²SCAN DFPT Γ-point phonons, permittivity and Born charges with their ground state (7 atoms, 147 k-points, 1,176-point k-mesh for the density and further k-points of its own for the field's response): 52 s on 16 vCPUs (AMD EPYC).", "Our DFT code, r²SCAN DFPT Γ-point phonons with their ground state (7 atoms, 512 k-points): 44 s on 16 vCPUs (AMD EPYC).", "pydefect, finite-size charge corrections, 9 runs: 2 to 3 s each on 4 vCPUs, summing to 22 s.", "Its runs, timed or not, include those on the perfect crystal, and the semilocal search for the defect's structures."]}}